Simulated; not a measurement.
{"formula": "Rb2KPdO2", "space_group": "Pnnm", "property": "a calculation that gave no result", "of": {"calculation": "magnetocrystalline anisotropy", "settings": {"functional": "r2SCAN", "self-consistent": false}}, "method": {"name": "magnetocrystalline anisotropy, for the crystal as relaxed in r²SCAN+rVV10", "program": "dft"}, "notes": ["The remaining notes are on the crystal's structure and ground state.", "Without a U, the gap in r²SCAN+rVV10 of a compound with moments on an open d shell can be several times too narrow.", "r²SCAN+rVV10 can choose the wrong magnetic order, or give one to a crystal that really has none."], "caution": "The crystal's structure or ground state is in some doubt; see the notes after the results.", "structure": {"cell": {"a": 5.994, "b": 10.816, "c": 4.311}, "sites": [["Rb", "4g", 0.3793, 0.2393, 0], ["K", "2a", 0, 0, 0], ["Pd", "2c", 0, 0.5, 0], ["O", "4g", 0.2644, 0.6045, 0]], "relaxed_in": "r²SCAN+rVV10", "starting_structure": "a calculated one from the Alexandria database"}, "ground_state": {"method": "r²SCAN+rVV10", "program": "dft", "energy_above_hull_meV_per_atom": 85, "magnetic_order": "antiferromagnetic"}, "notes_on_the_results": {"notes": ["The anisotropy is not settled, since r²SCAN loses the gap that the crystal has in its ground state; and since the spins' response to spin–orbit coupling could not be solved in second variation. The finest k-mesh has 108 points, with a smearing of 0.1 eV.", "The remaining notes are on the crystal's structure and ground state.", "A non-collinear magnetic order, of which none was calculated, is likely to be lower."]}, "run_times": {"this_calculation": ["r²SCAN single point with force-theorem magnetic anisotropy, stopped by an error, 2 runs (24 atoms, 32 k-points, spin-polarised): 1.9 to 2.3 min each on 16 vCPUs (Intel Xeon).", "r²SCAN single point, 2 runs (24 atoms, spin-polarised): 31 s (32 k-points) and 49 s (108 k-points) on 16 vCPUs (Intel Xeon).", "pymatgen, Ewald sums of magnetic dipoles: 1 s on 4 vCPUs (AMD EPYC).", "Together these used 88 vCPU-minutes."]}}